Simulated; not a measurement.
{"formula": "C6H16Br6N4O4Re", "space_group": "P-1", "property": "magnetocrystalline anisotropy and orbital moments", "method": {"name": "r²SCAN with spin–orbit coupling, in the projected form, by second variation", "program": "dft", "known_error": "On insulators with first-row d³ or high-spin d⁵ ions in our tests, it missed the measured anisotropy by up to 0.35 meV per magnetic atom. On eight of those in the DFT code, second variation missed by up to 0.13 meV, which was half of that crystal's measured value, and gave the wrong sign for one with a tiny anisotropy. r²SCAN has no unique form for spins that can tilt. On 60 random magnets with small cells, in the DFT code but with older PAW data and coarser k-meshes, the spin–orbit part in its multicollinear form, which we trust less, differed from the projected form's by a median of 21%, and had the other sign for 6. In the projected form, second variation came within 10% of self-consistent runs for 56 of the 58 of those that had both."}, "notes": ["These values belong to the calculated collinear order, which may well not be the real one, and another order would have others.", "With so heavy an element, second variation can be a third off a self-consistent result.", "With 4d and 5d ions we have set three insulators against measurements, whose sizes are uncertain by a factor of two or three. For SrRu₂O₆ and NaOsO₃ r²SCAN gave the measured easy axis, but a smaller size, by up to about five times, or fifteen with canting left out. For (NH₄)₂ReF₆, with rubidium standing in for its ammonium, it gave about twice the size that a powder's susceptibility suggests, and the other sign.", "The anisotropy is for 0 K, and includes the dipolar energy. We haven't tested the orbital moments against measurements.", "An element's sites are numbered as they come in the structure.", "The remaining notes are on the crystal's structure and ground state.", "Without a U, the gap in r²SCAN+rVV10 of a compound with moments on an open d shell can be several times too narrow.", "With spin–orbit coupling a gap in r²SCAN+rVV10 is usually too narrow, so it needn't be nearer the real one than the gap without.", "The magnetic orders were compared without spin–orbit coupling, which is strong on Re, and can change which is lowest.", "r²SCAN+rVV10 can choose the wrong magnetic order, or give one to a crystal that really has none."], "caution": "The crystal's structure or ground state is in some doubt; see the notes after the results.", "values": {"anisotropy_constant_MJ_per_m3": 0.13, "anisotropy_energy_meV_per_magnetic_atom": 0.38, "easy_axis": "[−0.53 1 0.22]", "hard_axis": "[0.92 0.67 1]", "direction_is_clear_of_the_known_error": true, "spin_magnetisation_T": 0.07, "orbital_moments_μB": {"spins along [−0.53 1 0.22]": {"Re": -0.055, "Br1": 0.017, "Br2": 0.007, "Br3": 0.01}, "spins along [−0.47 −0.38 1]": {"Re": -0.054, "Br1": 0.009, "Br2": 0.012, "Br3": 0.013}}}, "structure": {"cell": {"a": 8.505, "b": 8.329, "c": 7.917, "alpha": 112.53, "beta": 110.8, "gamma": 95.59}, "sites": [["N", "2i", 0.3317, 0.6057, 0.559], ["N", "2i", 0.4654, 0.6654, 0.395], ["H", "2i", 0.1683, 0.5774, 0.8716], ["H", "2i", 0.1685, 0.7851, 0.5484], ["H", "2i", 0.2757, 0.4309, 0.8528], ["H", "2i", 0.3466, 0.1666, 0.8565], ["H", "2i", 0.2959, 0.5591, 0.6481], ["H", "2i", 0.3397, 0.8603, 0.3347], ["H", "2i", 0.522, 0.3162, 0.9662], ["H", "2i", 0.4508, 0.324, 0.6693], ["Re", "1a", 0, 0, 0], ["C", "2i", 0.2677, 0.7327, 0.5077], ["C", "2i", 0.3519, 0.7702, 0.4037], ["C", "2i", 0.4524, 0.5645, 0.4896], ["O", "2i", 0.2665, 0.5442, 0.844], ["O", "2i", 0.4043, 0.2723, 0.8553], ["Br", "2i", 0.0962, 0.1169, 0.3749], ["Br", "2i", 0.059, 0.3181, 0.0416], ["Br", "2i", 0.3096, 0.0012, 0.0488]], "relaxed_in": "r²SCAN+rVV10", "starting_structure": "a measured one from the Crystallography Open Database"}, "ground_state": {"method": "r²SCAN+rVV10", "program": "dft", "energy_above_hull_meV_per_atom": 142, "magnetic_order": "ferromagnetic", "kind_of_order_is_decided_in_this_method": false}, "notes_on_the_results": {"notes": ["Spin–orbit coupling is added to the collinear state by second variation. In r²SCAN the spin moments within atomic spheres are Re 1.99, Br1 0.04, Br2 0.03, Br3 0.03 μB. Without spin–orbit coupling, and on a rough k-mesh, the gap is about 2.0 eV.", "The easiest direction is [−0.53 1 0.22]. Spins along [−0.47 −0.38 1] cost 0.378 meV per magnetic atom more, and along [0.92 0.67 1], the hardest, 1.141. The barrier between the first two is K = 0.130 MJ/m³, to within about 0.010 from the k-points and their smearing.", "In meV per magnetic atom, the energy along [−0.47 −0.38 1] less that along [−0.53 1 0.22] is made of +0.378 from spin–orbit coupling in second variation and −0.001 from the dipolar fields between the atoms (without a sample's shape). Half the change in each element's spin–orbit energy is N +0.000, H +0.000, Re +0.107, C +0.000, O +0.001, Br +0.123. That splits what two elements cause together equally between them, and would add up to the first part if second order were exact. Here the shares add up to +0.231, which is far from it, so they are at best a rough guide to which element causes the anisotropy.", "Orbital moments are means over a site's atoms, projected on orthogonalised (Löwdin) atomic orbitals, in second variation, and positive where parallel to the atom's spin.", "The anisotropy field 2|K|/M would be 4.3 T and the hardness 5.39, but no field, magnetic hardness or energy product is given as a value where μ₀M is under 0.2 T.", "The dipolar part is summed over the spin density of the run without spin–orbit coupling. It leaves out each atom's field on itself, taking an atom to be all the points that lie nearest to it. With touching spheres as the atoms, it would be +0.000 meV per magnetic atom, in place of −0.001.", "In its projected form, r²SCAN sees the spin density only along the direction that is being tested, so a tilt of the spins away from that direction has no exchange field.", "The finest k-mesh has 216 points, with a smearing of 0.05 eV. The directions are compared by their free energies at that smearing. The PAW data and the cutoff, of 594 eV, are the defaults of the DFT code.", "The remaining notes are on the crystal's structure and ground state.", "The magnetic order is undecided, since the lowest states are too close to rank with confidence. The spins lie 7.9 Å or more apart and hardly couple, so they would be paramagnetic at all but the lowest temperatures.", "The gap depends on the order: in r²SCAN+rVV10 and on the same k-points, another state, with opposed spins and no net moment, has a gap that is 0.11 eV wider."]}, "run_times": {"this_property": ["r²SCAN single point (37 atoms, 3×3×3 k-mesh, spin-polarised): 62 s on 4 vCPUs (Intel Xeon).", "NumPy and SciPy, dipolar sum over the spin density: 49 s on 4 vCPUs (Intel Xeon).", "r²SCAN single point with force-theorem magnetic anisotropy, continued from the converged state (37 atoms, 3×3×3 k-mesh, 6×6×6 k-mesh for the non-self-consistent bands, spin-polarised): 5.4 min on 4 vCPUs (Intel Xeon).", "Together these used 29 vCPU-minutes."]}}